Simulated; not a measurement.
{"formula": "VPdPt", "space_group": "Cmcm", "property": "relaxed structure and formation energy", "method": {"name": "r²SCAN", "program": "dft", "known_error": "On magnetic metals in our tests, it missed measured formation enthalpies by 0.08 eV per atom and volumes by 2% on average. Its competing phases and elements may have used one too. Put on one zero, their energies agreed within 0.13 meV per atom in nine of ten, but about one magnetic run in fifty ended in another state."}, "notes": ["A learned potential took the relaxation's first steps, and DFT finished it. No distortion of lower symmetry was looked for, except any that an order of spins or orbitals brings, so the crystal may be unstable against one.", "The values with spin–orbit coupling rest on a further run, with no atom moved and the spins started along c. All the others leave it out.", "The hull is built from a list of measured and predicted phases of these elements, in the same method. Most of those were relaxed by a learned potential and then loosely by DFT, which in a few left the potential's cell as it was.", "In our tests the cohesive energies of 22 transition metals missed by 0.4 eV per atom on average, and a compound carries its elements' errors in proportion.", "The states at the Fermi level are averaged over about 0.1 eV.", "The formation energy is relative to bcc V, fcc Pd (ferromagnetic in r²SCAN, unlike the real metal; the moments lower that metal by about 10 meV per Pd atom) and fcc Pt.", "r²SCAN can give a metal moments that are too large, or that the real one lacks, and can choose the wrong order."], "caution": "Some of these results are doubtful; see the notes after them.", "values": {"formation_energy_eV_per_atom": -0.481, "energy_above_hull_meV_per_atom": 17, "cohesive_energy_eV_per_atom": 5.3, "band_gap_eV": 0.0, "states_at_fermi_level_per_eV_per_atom": 0.52, "unenhanced_sommerfeld_coefficient_mJ_per_K2_per_mol_of_atoms": 1.22, "density_g_per_cm3": 13.43, "volume_Å3_per_atom": 14.52, "magnetic_order": "antiferromagnetic", "kind_of_order_is_decided_in_this_method": true, "net_moment_μB_per_formula_unit": 0.0, "formation_energy_with_spin_orbit_eV_per_atom": -0.473, "band_gap_with_spin_orbit_eV": 0.0, "states_at_fermi_level_with_spin_orbit_per_eV_per_atom": 0.52, "dimensions_of_bonding": 3, "is_polar": false, "nearest_neighbours_Å": {"V–Pt": 2.68, "V–Pd": 2.72}, "neighbours": {"V": "6 Pt (2 at 2.68 and 4 at 2.70 Å), 2 Pd at 2.72 Å and 4 V at 2.73 Å [anticuboctahedron]", "Pd": "2 V at 2.72 Å, 6 Pd (2 at 2.73 and 4 at 2.76 Å) and 4 Pt (2 at 2.76 and 2 at 2.90 Å) [anticuboctahedron]", "Pt": "6 V (2 at 2.68 and 4 at 2.70 Å), 2 Pt at 2.73 Å and 4 Pd (2 at 2.76 and 2 at 2.90 Å) [anticuboctahedron]"}, "lowest_mixture_of_other_formulas": [{"formula": "VPd5", "space_group": "Cmmm", "share_of_atoms": 0.4, "formation_energy_eV_per_atom": -0.224, "structure_is_from": "Alexandria"}, {"formula": "VPt", "space_group": "Pmma", "share_of_atoms": 0.4, "formation_energy_eV_per_atom": -0.678, "structure_is_from": "the Materials Project"}, {"formula": "VPt2", "space_group": "Immm", "share_of_atoms": 0.2, "formation_energy_eV_per_atom": -0.615, "structure_is_from": "the Materials Project"}], "energy_above_that_mixture_meV_per_atom": 3}, "structure": {"cell": {"a": 2.73, "b": 14.414, "c": 4.428}, "sites": [["V", "4c", 0, 0.0554, 0.25], ["Pd", "4c", 0, 0.7184, 0.25], ["Pt", "4c", 0, 0.3957, 0.25]], "relaxed_in": "r²SCAN", "before_relaxation": {"source": "a calculated one from the Alexandria database", "space_group": "Cmcm", "cell": {"a": 2.744, "b": 14.554, "c": 4.404}, "sites": [["V", "4c", 0, 0.0543, 0.25], ["Pd", "4c", 0, 0.7171, 0.25], ["Pt", "4c", 0, 0.3973, 0.25]]}}, "notes_on_the_results": {"notes": ["The crystal lies 17 meV per atom above another structure of this formula, one from our own calculations in space group Cmcm too but with its atoms arranged differently. That structure has a formation energy of −0.498 eV per atom and 14.4 Å³ per atom, and is listed with 6 atoms in its primitive cell. On its own mesh of k-points, that structure's gap is zero in r²SCAN.", "A non-collinear magnetic order, of which none was calculated, is likely to be lower."]}, "run_times": {"relaxation_and_ground_state": ["The learned potential PET-OMat, first guess at the structure, which DFT may not use (6 atoms): 7 s on 4 vCPUs (AMD EPYC).", "r²SCAN single point, 11 runs (6 atoms): from 10 s (560 k-points, light settings) to 32 s (1,080 k-points, spin-polarised) on 4 vCPUs (AMD EPYC), summing to 3.4 min.", "r²SCAN single point, 10 runs (spin-polarised): from 12 s (12 atoms, 280 k-points, light settings) to 49 s (12 atoms, 540 k-points) on 16 vCPUs (AMD EPYC), summing to 4.0 min.", "r²SCAN relaxation, 5 runs (spin-polarised): from 13 s (6 atoms, 450 k-points, 5 steps) to 29 s (12 atoms, 245 k-points, 6 steps) on 16 vCPUs (AMD EPYC), summing to 1.8 min.", "r²SCAN single point with band energies, 2 runs (12 atoms, 540 k-points, bands at 329 k-points, spin-polarised): 51 to 59 s each on 16 vCPUs (AMD EPYC).", "r²SCAN single point with density of states (12 atoms, 120 k-points, 960-point k-mesh for the density of states, spin-polarised): 32 s on 16 vCPUs (AMD EPYC).", "r²SCAN+SOC single point with density of states (12 atoms, 120 k-points, 960-point k-mesh for the density of states): 21 min on 16 vCPUs (AMD EPYC).", "Together these used 8.1 vCPU-hours."]}}